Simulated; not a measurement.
{"formula": "Zr2MnZn6", "space_group": "P-3m1", "property": "magnetocrystalline anisotropy and orbital moments", "method": {"name": "r²SCAN with spin–orbit coupling, in the projected form, by second variation, summed by tetrahedra", "program": "dft", "known_error": "On 20 ferromagnetic metals in our tests, given their measured structures and orders, it had the measured easy direction for 16 and the anisotropy constant within a factor of two for 10, but another order can reverse its sign. r²SCAN has no unique form for spins that can tilt. On 60 random magnets with small cells, in the DFT code but with smearing, older PAW data and coarser k-meshes, the spin–orbit part in its multicollinear form, which we trust less, differed from the projected form's by a median of 21%, and had the other sign for 6. In the projected form, second variation came within 10% of self-consistent runs for 56 of the 58 of those that had both."}, "notes": ["The anisotropy is for 0 K, and includes the dipolar energy. We haven't tested the orbital moments against measurements.", "The remaining notes are on the crystal's structure and ground state.", "r²SCAN can give a metal moments that are too large, or that the real one lacks, and can choose the wrong order."], "caution": "The crystal's structure or ground state is in some doubt; see the notes after the results.", "values": {"anisotropy_constant_MJ_per_m3": -0.16, "anisotropy_energy_meV_per_magnetic_atom": -0.14, "easy_plane_at_right_angles_to": "[−0.05 −0.11 1]", "direction_is_clear_of_the_k_point_error": true, "orbital_moments_μB": {"spins along [−0.05 −0.11 1]": {"Zr": -0.004, "Mn": 0.003}, "spins along a": {"Zr": 0.002, "Mn": 0.002}}}, "structure": {"cell": {"a": 5.478, "c": 5.551}, "sites": [["Zr", "2d", "1/3", "2/3", 0.1364], ["Mn", "1a", 0, 0, 0], ["Zn", "6i", 0.1789, 0.8211, 0.6686]], "relaxed_in": "r²SCAN", "starting_structure": "a calculated one from the Alexandria database"}, "ground_state": {"method": "r²SCAN", "program": "dft", "energy_above_hull_meV_per_atom": 50, "magnetic_order": "antiferromagnetic"}, "notes_on_the_results": {"notes": ["In the calculated order, spins are opposed in 2/3 of the Mn–Mn pairs at 5.48 Å and in all at 5.55 Å. The real crystal's pattern can be another.", "Spin–orbit coupling is added to the collinear state by second variation. In r²SCAN the spin moments within atomic spheres are Zr ±0.05, Mn ±3.56 μB.", "The spins lie in the plane at right angles to [−0.05 −0.11 1]. Along [−0.05 −0.11 1] they cost 0.143 meV per magnetic atom more, so K = −0.159 MJ/m³, to within about 0.003 from the k-points and how they are summed. The order has less symmetry than the crystal, and this is for the domain whose spins are reversed by the shortest step along [110] and kept by that along a.", "In meV per magnetic atom, the energy along a less that along [−0.05 −0.11 1] is made of −0.144 from spin–orbit coupling in second variation with smearing, +0.002 from removing the smearing and −0.002 from the dipolar fields between the atoms (without a sample's shape). Half the change in each element's spin–orbit energy is Zr −0.135, Mn −0.054, Zn +0.046. That splits what two elements cause together equally between them, and would add up to the first part if second order were exact.", "Orbital moments are means over a site's atoms, projected on orthogonalised (Löwdin) atomic orbitals, in second variation, and positive where parallel to the atom's spin.", "The dipolar part is summed over the spin density of the run without spin–orbit coupling. It leaves out each atom's field on itself, taking an atom to be all the points that lie nearest to it. With touching spheres as the atoms, it would be −0.004 meV per magnetic atom, in place of −0.002.", "In its projected form, r²SCAN sees the spin density only along the direction that is being tested, so a tilt of the spins away from that direction has no exchange field.", "The finest k-mesh has 1,152 points. The directions' energies are summed on it by tetrahedra, which have no smearing but converge more slowly with the k-mesh. The density, the spin and orbital moments and the elements' shares have a Gaussian smearing of 0.1 eV. The PAW data and the cutoff, of 528 eV, are the defaults of the DFT code.", "The remaining notes are on the crystal's structure and ground state.", "A non-collinear magnetic order, of which none was calculated, is likely to be lower.", "In its magnetic order, a distortion strains the crystal by up to 0.5% and shifts atoms by up to 0.01 Å, which is averaged out in the structure that is given."]}, "run_times": {"this_property": ["r²SCAN single point (18 atoms, 144 k-points, spin-polarised): 23 s on 8 vCPUs (Intel Xeon).", "NumPy and SciPy, dipolar sum over the spin density: 6 s on 8 vCPUs (Intel Xeon).", "r²SCAN single point with force-theorem magnetic anisotropy, continued from the converged state (18 atoms, 144 k-points, 1,152-point k-mesh for the non-self-consistent bands, spin-polarised): 7.3 min on 8 vCPUs (Intel Xeon).", "Together these used 63 vCPU-minutes."]}}